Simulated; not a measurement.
{"property": "capture of carriers at a defect's level", "host": "Hf₀.₅Zr₀.₅O₂ in hafnia's polar orthorhombic form, with Hf and Zr in alternate (001) planes", "formula": "HfZrO4", "space_group": "Pc", "defect": "La on a site of Zr next to Si on a site of Hf", "symbol": "La_Zr–Si_Hf", "level": "(0/-1)", "series": ["Capture at the levels of La_Zr–Si_Hf in Hf₀.₅Zr₀.₅O₂ in hafnia's polar orthorhombic form, with Hf and Zr in alternate (001) planes", "Capture at the (0/-1) level of La_Zr in Hf₀.₅Zr₀.₅O₂ in hafnia's polar orthorhombic form, with Hf and Zr in alternate (001) planes, alone and with a neighbouring defect", "Capture at the (0/-1) level of Si_Hf in Hf₀.₅Zr₀.₅O₂ in hafnia's polar orthorhombic form, with Hf and Zr in alternate (001) planes, alone and with a neighbouring defect"], "method": "Every value is calculated by DFT, and not measured, in our plane-wave PAW DFT code. Each is under its method's name: the screened hybrid HSE06; DD-r²SCAN, which is r²SCAN with a share of 1/ε∞ = 0.205 of unscreened exact exchange; the middle-range hybrid HISS; or plain r²SCAN, whose gap is too narrow. The cell has 144 sites, on r²SCAN's lattice, with one mean-value k-point and smooth cutoffs centred on 510 eV (HSE06 and HISS) and 540 eV (DD-r²SCAN and r²SCAN). Each charge's start came from a search of many sites, shapes and spins in r²SCAN and HSE06, on an earlier build. HSE06 relaxed those starts. To find two states that a downhill path joins, one charge's structure is then given the other charge and relaxed. Each method relaxed both states at those spins, and followed each along the line through the minima, with closed shells kept unpolarised. Lower electronic states were searched for at both minima's structures, and not at the other points. The points take a looser SCF tolerance than the default, which moved a test's energy by under 0.2 meV. Where the carrier leaves its orbital on the defect, the difference of the two curves is extended as a straight line. Levels have Kumagai and Oba's correction (Phys. Rev. B 89, 195205), and count from that method's own band edges. The ions beyond the cell are added, as a second vibration that a point charge displaces, to the relaxation energies, Huang–Rhys factors, light, barriers and cross-sections. Cross-sections follow Alkauskas, Yan and Van de Walle (Phys. Rev. B 90, 075202), on each method's anharmonic curves. All take HSE06's electron–phonon coupling with the bands within 26 meV of the edge, uncorrected for the cell's charge, and a point charge's Sommerfeld factor at HSE06's harmonic mean mass. That analysis is by our own code. There is no spin–orbit coupling, dispersion term, vibrational entropy or narrowing of the gap by vibrations.", "lab_check": {"result": "This kind missed most of the marks that were set before it was compared with measurements. Only its levels passed. The figures are HSE06's, mostly for Si, Ge and GaN, and no gate oxide or silicon nitride was checked.", "levels": "Passed in HSE06 and DD-r²SCAN, and missed in the other two. 55 of 57 were found, and missed by 0.13 eV on average (10% of the gap), and by up to 0.67. DD-r²SCAN's missed by 0.13, HISS's by 0.18 and r²SCAN's by 0.28. Differences within a host missed by 0.14 eV, which is 90% of their mean size, though those over 0.2 eV had the right sign in 93% of pairs. The only three in oxides (Ga₂O₃ and ZnO) were all about 0.4 eV too shallow (34 to 71% of their depth). HSE06's gaps of GaN and AlN are 8% too narrow, and the other hybrids' 5 to 16% too wide. Oxides' gaps may be further off.", "relaxation_energies": "Missed. 20 were too large by 0.17 eV on average (53% of the measured mean), as an offset and not a factor, and the other hybrids' were larger still. In GaN about 0.07 eV of that comes from how the measured ones are defined. Changes within a host were good to 28%, and those over 0.1 eV had the right sign in 96% of pairs. Ten phonon energies were 37% too low, largely as they leave out the ions beyond the cell.", "light": "Missed. All 16 energies were too low, by 0.45 eV on average (17%; DD-r²SCAN's missed by 12% and HISS's by 11%) and by up to 1.3 in ZnO, though changes over 0.2 eV within a host all had the right sign. Ten widths in GaN were within 11% on average, but their order was unreliable.", "cross_sections": "Missed badly. 30 of 44 got a value. The 16 that release under three times their relaxation energy were off by a median factor of 10, and by up to 10⁵. The other 14 were off by a median factor of about 6,000, and by up to 10¹⁰ or more, nearly all too low, as were all 7 at attractive centres.", "barriers": "Missed. The cross-sections' own had a value for only 11, which missed by 0.02 eV on average, or as much as their size. Of the 16 classical barriers on the curves, 8 were under 0.1 eV, and the rest were 0.12 to 2.3 eV. So a high barrier or a small cross-section here doesn't show that the real capture is slow."}, "known_error": "A random sample, of 69 levels of 25 defects, was repeated in HSE06 in a cell about twice as large, at one k-point. In gaps over 2 eV the levels moved by 0.3% of the gap on average, the relaxation energies by 1.5% of their mean and the barriers by 5% of theirs. In narrower gaps those were 1.3%, 7% and 27%, the last mostly in a few cases. Cross-sections typically moved under twofold, but at worst by over 10⁵ (in Ge). By the later, fuller set of those repeats, about one in nine distances between the minima, and one in seven Huang–Rhys factors, moved by 10% or more. Searching 26 crossings in all coordinates changed their barriers by about 20% of their mean, and lowered 5 by over 0.1 eV. In a small cell, VASP's HSE06 repeated 172 sums of the two relaxation energies to 0.3% of their mean in the wider gaps, and to 0.5% in the narrower. In one more it ended in another electronic state, and was 55% higher. A barrier that rests on an extended curve is rough. Searching 61 defects again, with three times the random moves, found a lower state at 7 of their 183 stable charges (4%).", "definitions": "Q is the mass-weighted distance along the straight line from the higher charge's minimum (x = 0) to the lower's (x = 1). A charge's relaxation energy is its energy at the other's structure above its own minimum. Its phonon energy is from the cell's curvature along Q about that minimum, and its Huang–Rhys factor counts the phonons in its relaxation. A barrier on the curves is the least classical energy at which the two states meet, with the carrier at its band's edge. Tunnelling or a crossing off the line can make a real activation energy far lower, and a repulsive centre's field adds to it. Marcus's is (released − λ)²/4λ, for the mean relaxation energy λ, where the two are within twofold. A capture is inverted if it releases more than the final charge's relaxation energy. Light's energies are vertical ones, between the level and that band's edge. They're given where they lie in the gap and both charges keep the carrier on the defect, and don't show that it glows. A width is at half height, for a Gaussian. It takes one vibration along the line for all those in the cell, and so is narrower than they would give wherever soft and stiff ones both take part. A cross-section is for direct capture by many phonons alone, into one final structure, and is the coefficient over √(3kT/m), with the density-of-states mass. It leaves out capture through excited or hydrogen-like states, other vibrations, Auger capture and light, so a real one can be far larger. The carrier is taken to be in its band, though many oxides trap holes by themselves. A host's atom between the sites, with an empty site beside it, has sometimes just swung aside by about 1 Å, with its bonds whole. A small v is a vacancy.", "notes_with_values_in_HSE06_unless_they_name_another_method": ["In this host HSE06 traps a hole with no defect, about 0.35 eV from its band's edge. So a defect binds one only by as much as its level is deeper than that.", "Some of these results are doubtful; see the notes after them."], "band_gap_eV": {"HSE06": 5.62, "DD-r²SCAN": 6.33, "HISS": 6.49, "r²SCAN": 4.47}, "level_above_valence_band_eV": {"HSE06": 0.96, "DD-r²SCAN": 1.31, "HISS": 1.4, "r²SCAN": 0.32}, "distance_between_the_minima_u½Å": {"HSE06": 5.09, "DD-r²SCAN": 5.08, "HISS": 5.1, "r²SCAN": 4.92}, "longest_move_of_an_atom_Å": {"HSE06": 0.73, "DD-r²SCAN": 0.72, "HISS": 0.71, "r²SCAN": 0.71}, "part_of_each_relaxation_energy_from_ions_beyond_the_cell_eV": 0.29, "states": [{"charge": 0, "net_spin_μB": 1, "structure_in_HSE06": "One La lies on a 7-fold site of Zr, with 8 O at 2.31 to 2.72 Å. One Si lies on a 7-fold site of Hf, with 4 O at 1.66 to 1.70 Å. Those two atoms are 3.55 Å apart.", "relaxation_is_a_rough_one_from_an_extended_curve_in": "HSE06 and r²SCAN", "relaxation_energy_eV": {"HSE06": 1.16, "DD-r²SCAN": 1.21, "HISS": 1.41, "r²SCAN": 1.07}, "phonon_energy_meV": {"HSE06": 26, "DD-r²SCAN": 26, "HISS": 27, "r²SCAN": 23}, "Huang_Rhys_factor": {"HSE06": 37.0, "DD-r²SCAN": 39.0, "HISS": 46.0, "r²SCAN": 38.0}}, {"charge": -1, "net_spin_μB": 0, "structure_in_HSE06": "One La lies on a 7-fold site of Zr, with 8 O at 2.30 to 2.71 Å. One Si lies on a 7-fold site of Hf, with 4 O at 1.65 to 1.69 Å. Those two atoms are 3.53 Å apart. Of the host's other atoms, these have drawn together: O–Zr from 3.23 to 2.37 Å.", "relaxation_energy_eV": {"HSE06": 1.84, "DD-r²SCAN": 1.87, "HISS": 1.94, "r²SCAN": 1.59}, "phonon_energy_meV": {"HSE06": 27, "DD-r²SCAN": 27, "HISS": 28, "r²SCAN": 26}, "Huang_Rhys_factor": {"HSE06": 61.0, "DD-r²SCAN": 62.0, "HISS": 64.0, "r²SCAN": 53.0}}], "electron_capture": {"reaction": "La_Zr–Si_Hf(0) + e⁻ → La_Zr–Si_Hf(-1)", "centre": "neutral", "energy_released_eV": {"HSE06": 4.66, "DD-r²SCAN": 5.02, "HISS": 5.1, "r²SCAN": 4.15}, "Marcus's_barrier_eV": {"HSE06": 1.67, "DD-r²SCAN": 1.97, "HISS": 1.75, "r²SCAN": 1.51}, "emitted_light_eV": {"HSE06": 2.82, "DD-r²SCAN": 3.16, "HISS": 3.16, "r²SCAN": 2.57}, "its_width_at_0_K_eV": {"HSE06": 0.58, "DD-r²SCAN": 0.58, "HISS": 0.59, "r²SCAN": 0.55}, "absorbed_light_that_frees_the_carrier_eV": {"DD-r²SCAN": 6.23}, "direct_multiphonon_cross_section_at_300_K_cm²": {"HSE06": "under 1e-24", "DD-r²SCAN": "under 1e-24", "HISS": "under 1e-24", "r²SCAN": "under 1e-24"}, "in_HSE06": {"coupling_eV_per_u½Å": 0.031, "coupling_taken_at": "La_Zr–Si_Hf(0)", "Sommerfeld_factor_at_300_K": 1.0}}, "hole_capture": {"reaction": "La_Zr–Si_Hf(-1) + h⁺ → La_Zr–Si_Hf(0)", "centre": "attractive", "energy_released_eV": {"HSE06": 0.96, "DD-r²SCAN": 1.31, "HISS": 1.4, "r²SCAN": 0.32}, "barrier_rests_on_an_extended_curve_in": "HSE06, DD-r²SCAN and r²SCAN", "barrier_on_the_curves_eV": {"HSE06": 0.02, "DD-r²SCAN": 0.01, "HISS": 0.0}, "Marcus's_barrier_eV": {"HSE06": 0.05, "DD-r²SCAN": 0.01, "HISS": 0.01, "r²SCAN": 0.19}, "emitted_light_eV": {"DD-r²SCAN": 0.1}, "absorbed_light_that_frees_the_carrier_eV": {"HSE06": 2.8, "DD-r²SCAN": 3.18, "HISS": 3.34, "r²SCAN": 1.9}, "doubts_on_the_cross_section": "A value over 1.7e-14 cm² passes what s-wave scattering allows at 300 K, so it only shows that the capture is very fast.", "direct_multiphonon_cross_section_at_300_K_cm²": {"HSE06": 3e-13, "DD-r²SCAN": 4.1e-13, "HISS": 4.7e-13, "r²SCAN": 6.2e-16}, "its_range_among_the_hybrids_in_decades": 0.2, "in_HSE06": {"coupling_eV_per_u½Å": 0.022, "coupling_taken_at": "La_Zr–Si_Hf(0)", "Sommerfeld_factor_at_300_K": 9.0, "coefficient_at_300_K_cm³_per_s": 2.2e-06, "cross_section_cm²": {"150 K": 6.1e-13, "450 K": 1.9e-13}, "its_activation_energy_near_300_K_eV": -0.03}}, "agreement_between_methods": {"the_level_lies": {"in the gap's lower half": "HSE06, DD-r²SCAN, HISS and r²SCAN"}, "the_lower_barrier_on_the_curves_is": {"the hole's": "HSE06, DD-r²SCAN, HISS and r²SCAN"}, "the_electron's_capture_is": {"inverted": "HSE06, DD-r²SCAN, HISS and r²SCAN"}, "the_hole's_capture_is": {"not inverted": "HSE06, HISS and r²SCAN", "inverted": "DD-r²SCAN"}, "range_of_λ_among_the_hybrids_as_percent_of_its_mean": 11}, "atoms_in_HSE06": {"orbital_that_takes_the_carrier": "By Löwdin's projections at x = 0.43 and one k-point, which can make like atoms differ, it has 47% on O13 (mostly p) and 29% on O17 (mostly p), and 8% on the half of the atoms that is furthest from the defect.", "bonds_and_near_distances_that_change_most_Å_from_0_to_-1": ["O13–Zr2 3.313 → 2.375", "O13–O17 2.19 → 2.72", "O14–Hf1 2.252 → 2.402", "O20–Zr2 2.140 → 2.287", "Zr1–O15 2.202 → 2.349", "O16–Hf1 2.137 → 2.266", "Hf1–O1 3.126 → 3.000"], "columns": "atom | place at x = 0, in Å from the defect's middle | move to x = 1, in Å | moments at x = 0 and 1, in μB | Bader charges likewise", "about_those_places": "The cell is periodic, and some of these atoms lie nearer to each other, or to the defect's middle, by their images in the next cell than by these places."}, "curves_in_HSE06": {"columns": "x | Q in u½Å | the cell's energy in eV above its own minimum, of La_Zr–Si_Hf(0) | of La_Zr–Si_Hf(-1). Brackets mark a point that the curve leaves out, as one charge's electrons are changing their state there or before it, and a dash one that wasn't obtained.", "points": ["-0.98 | -5.00 | 2.587 | (7.277)", "-0.73 | -3.73 | 1.406 | 5.495", "-0.50 | -2.54 | 0.621 | 3.955", "-0.28 | -1.41 | 0.178 | 2.717", "0.00 | 0.00 | 0.000 | 1.554", "0.14 | 0.73 | 0.039 | 1.111", "0.29 | 1.45 | 0.142 | 0.762", "0.43 | 2.18 | 0.290 | 0.492", "0.57 | 2.91 | 0.461 | 0.287", "0.71 | 3.64 | 0.627 | 0.136", "0.86 | 4.36 | 0.745 | 0.038", "1.00 | 5.09 | (0.830) | 0.000", "1.28 | 6.53 | (1.098) | 0.237", "1.43 | 7.27 | – | 0.666", "1.57 | 8.00 | – | 1.478", "1.70 | 8.63 | – | 2.689"]}, "host_crystal": {"primitive_cell_Å": ["0.0000 5.0511 0.0000", "-0.0077 0.0000 5.0781", "5.2654 0.0000 -0.0080"], "supercell_matrix": [[-2, 1, -1], [1, -2, -1], [-1, -2, 1]], "nearest_image_Å": 12.5, "means_over_directions_in_r²SCAN": {"optical_permittivity": 4.88, "static_permittivity": 23.6, "mean_longitudinal_optical_phonon_meV": 83}, "masses_of_one_band_and_valley_in_HSE06": {"electron": {"density_of_states": 1.8, "harmonic_mean": 1.8}, "hole": {"density_of_states": 2.5, "harmonic_mean": 1.7}}}, "notes_on_the_results": {"notes_with_values_in_HSE06_unless_they_name_another_method": ["The search for starts, in HSE06 or r²SCAN, met a state well under its own lowest La_Zr–Si_Hf(0), at this charge or another, in which the host had rearranged further or another defect had formed. That state wasn't taken as a start.", "When the lowest La_Zr–Si_Hf(-1) was given a hole, it relaxed to a state 0.10 eV above the lowest La_Zr–Si_Hf(0).", "In HSE06, DD-r²SCAN, HISS and r²SCAN an atom moves by over 0.6 Å, so one straight vibration describes the change only roughly."]}, "run_times": ["HSE06 relaxation and search for lower electronic states in our DFT code, 4 runs (144 atoms): 29 to 56 s each on one H100.", "HSE06 in our DFT code: both charges' relaxations, the points of both curves, and the searches for lower electronic states (144 atoms): 292 s on one H100.", "HSE06 relaxation of the perfect supercell, and band edges in the primitive cell, in our DFT code (144 atoms): 24 s on one H200.", "HSE06 electron–phonon couplings with the band edges in our DFT code (144 atoms): 137 s on one H100.", "DD-r²SCAN in our DFT code: both charges' relaxations, the points of both curves, and the searches for lower electronic states (144 atoms): 391 s on one H100.", "DD-r²SCAN relaxation of the perfect supercell, and band edges in the primitive cell, in our DFT code (144 atoms): 24 s on one H200.", "HISS in our DFT code: both charges' relaxations, the points of both curves, and the searches for lower electronic states (144 atoms): 332 s on one H100.", "HISS relaxation of the perfect supercell, and band edges in the primitive cell, in our DFT code (144 atoms): 34 s on one H200.", "r²SCAN in our DFT code: both charges' relaxations, the points of both curves, and the searches for lower electronic states (144 atoms): 1,579 s on 32 vCPUs (Intel Xeon Platinum 8488C).", "r²SCAN relaxation of the perfect supercell, and band edges in the primitive cell, in our DFT code (144 atoms): 17 s on 32 vCPUs (AMD EPYC)."]}